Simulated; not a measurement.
{"material": "amorphous SiO₂/largely crystalline HfO₂ with an oxide layer of 75% Al and 25% Eu", "family": "dipole layers between amorphous silica and largely crystalline hafnia", "design": {"dopant": "Eu", "codopant": "Al", "share": 75}, "added_cations_1e14_per_cm2": {"Al": 5.44, "Eu": 1.81}, "method": "Learned potentials made this structure. NEP89 quenched the two films, and PET-MAD relaxed them, and then, with every mass set to 25 u, melted the middle of the stack at 5000 K, held it at 3200 K for 4.5 ps, cooled it to 1400 K in 9 ps and then to 100 K, and relaxed it. r²SCAN in VASP at 420 eV (PAW, Γ point, dipole correction) then relaxed it for up to 12 steps, towards 0.12 eV/Å. Atoms tagged 0 stayed where the potentials put them, and those tagged 2 moved as one body. A threshold shift is the vacuum step of a blank, which is the same stack with a layer of HfO₂, less this stack's. The learned potential is poor for open 4f shells, so it melted Y in place of Eu, and only the DFT relaxation tells the two apart. There Eu is trivalent, with its 4f electrons held in the core, so their levels are left out of the gap. Our DFT code has no PAW file of Eu, Gd or Yb with 4f in the core, so VASP calculated these cells. The undoped ones are our DFT code's.", "check_against_measurements": "This method missed its check: for six elements, differences between mean shifts were 0.32 V off, where 0.25 was allowed and predicting no change gives 0.44. That supports a large change's direction, and not its size. The other quantities are unchecked. Measured with Al alone, in other stacks: +40 mV for each 10¹⁴/cm² (Suarez-Segovia et al., IEEE Electron Device Letters), and +0.12 V for 0.56 nm of its oxide (Zheng et al., IEEE Transactions on Electron Devices, 2022). No measured shift was compared for Eu.", "limits": "There is no silicon channel, gate metal or fixed charge, and the layer was put at the interface by hand. The potentials have no explicit long-range electrostatics. PET-MAD's energies favour large dipoles more than r²SCAN's do, so it probably exaggerates differences between layers. The slab's free faces can set its gap. The melt's height is fixed by an assumed volume for each oxide, which the added thickness mostly repeats.", "note": "This is one small glass. Its step scatters from glass to glass by 0.6 to 1.2 V, depending on the layer, so only the mean of many is a prediction. A state's shares are of its weight inside VASP's PAW spheres, and another division would give other shares.", "zero_of_the_shifts": "The blank only adds HfO₂ to HfO₂, which should shift nothing, yet its vacuum step lies 0.26 ± 0.05 V from that of the stack with no layer, for an unknown cause. So the zero of these shifts is unsure by about that much, and those from the blank were mostly more negative than the measured ones.", "threshold_shift_of_all_cells_V": {"mean": 0.061, "standard_error": 0.088, "cells": 125, "mean_from_the_stack_with_no_layer": 0.329}, "r2SCAN": {"vacuum_step_hafnia_less_silica_eV": -2.814, "slab_gap_eV": 3.543, "highest_filled_state_shares": {"O": 0.99, "Si": 0.0, "Hf": 0.0, "Al": 0.0, "Eu": 0.0}, "lowest_empty_state_shares": {"O": 0.13, "Si": 0.0, "Hf": 0.87, "Al": 0.0, "Eu": 0.0}, "threshold_shift_V": 1.723, "largest_force_left_eV_per_angstrom": 0.244, "dopants": {"Al": {"effective_coordination_number": 4.09, "oxygen_bond_angstrom": 1.788, "share_of_its_oxygens_on_Si": 0.23, "share_of_its_oxygens_on_Hf": 0.77}, "Eu": {"effective_coordination_number": 5.69, "oxygen_bond_angstrom": 2.361, "share_of_its_oxygens_on_Si": 0.77, "share_of_its_oxygens_on_Hf": 0.46}}, "Si_O_Si_bridges": 41, "oxygens_on_one_Si": 14, "O_O_bonds": 0}, "structure_from_the_learned_potentials": {"cell_angstrom": [10.5, 10.5, 29.0], "elements": "O O O Si O O Si Si O O O O O O Si O O Si Si O O O Si O O Si Si Si Si O O O Si Si O O O O O O O O O Si O Si O O O O O O Si Si Si O Si O Si O Si O O Si O Si Si O O O O O O O Hf Hf O O O Hf O O O Hf O Hf Hf O O O O Hf O Hf O O Hf O Hf O Hf O O Hf O Hf O O O O O O Hf O O O O Hf Hf Hf O O O O O Hf O Hf O O O Hf Hf Hf O O Hf O Hf O O O O O Al O O O O O Eu Al O Al O O O Eu Al Al O O O Al", "tags": "01010100010011000111100111110000001010000111001100110011100000001111001121211112211112222111111121111222212212222111221122211112121121122122112111111111111111111111", "positions_angstrom": [[1.491, 1.993, 8.954], [2.907, 2.101, 13.175], [9.067, 2.102, 5.448], [6.041, 0.16, 13.355], [9.126, 8.83, 7.606], [4.36, 7.207, 12.87], [10.117, 4.784, 8.33], [3.852, 3.66, 6.617], [1.049, 8.034, 7.672], [5.383, 8.598, 10.174], [8.272, 7.332, 5.605], [5.706, 0.946, 8.175], [7.415, 2.337, 9.606], [0.233, 10.145, 9.138], [5.2, 6.271, 7.232], [8.322, 10.027, 5.41], [3.523, 3.583, 8.177], [0.59, 1.018, 9.949], [5.394, 6.612, 14.084], [0.582, 4.612, 13.604], [7.766, 7.681, 10.894], [2.605, 4.09, 5.705], [10.39, 8.672, 8.608], [1.204, 0.534, 11.349], [1.919, 6.429, 12.61], [8.721, 3.066, 10.313], [6.78, 8.974, 10.868], [0.342, 6.149, 13.176], [1.323, 4.971, 6.079], [8.034, 4.657, 5.802], [4.728, 7.453, 6.226], [4.507, 6.543, 8.679], [7.152, 0.854, 8.926], [3.943, 8.838, 6.522], [3.037, 7.733, 10.585], [4.949, 4.838, 6.527], [9.612, 4.404, 9.821], [9.481, 3.463, 7.626], [6.614, 1.457, 5.729], [8.233, 0.871, 7.707], [0.058, 4.29, 5.34], [7.386, 10.164, 9.961], [6.802, 7.341, 14.269], [4.099, 7.966, 9.378], [1.112, 4.947, 7.707], [1.286, 8.006, 6.06], [9.763, 1.841, 10.37], [2.576, 3.984, 10.705], [4.82, 10.1, 6.095], [6.773, 6.34, 7.493], [3.082, 4.012, 15.229], [10.18, 7.565, 9.739], [9.26, 3.594, 6.008], [5.319, 1.043, 6.585], [2.808, 2.894, 9.527], [5.788, 10.106, 14.846], [4.055, 1.765, 11.954], [9.29, 6.03, 7.69], [9.034, 8.709, 5.981], [0.013, 8.662, 5.332], [8.076, 6.075, 6.609], [2.578, 8.879, 5.671], [1.52, 6.485, 5.582], [8.101, 0.973, 6.084], [7.104, 2.539, 17.752], [2.933, 7.7, 12.228], [9.376, 7.55, 11.111], [9.804, 8.842, 11.992], [3.565, 8.89, 8.101], [4.25, 2.17, 6.189], [3.666, 1.724, 10.377], [6.858, 9.512, 12.443], [6.856, 5.408, 22.962], [0.285, 1.947, 20.958], [4.144, 5.645, 23.062], [4.453, 8.992, 19.384], [10.232, 7.122, 14.287], [5.072, 7.022, 19.1], [8.399, 3.763, 14.568], [4.26, 1.742, 23.101], [8.168, 0.293, 23.104], [10.404, 10.17, 13.997], [7.513, 4.038, 19.863], [9.396, 9.187, 18.997], [5.906, 8.817, 17.564], [6.925, 7.335, 22.275], [1.362, 3.601, 21.493], [5.222, 7.358, 23.495], [10.442, 3.525, 23.081], [10.469, 1.725, 17.768], [2.542, 5.865, 17.612], [0.99, 3.599, 17.856], [0.504, 10.159, 19.748], [1.608, 0.187, 18.047], [8.188, 1.412, 20.731], [9.79, 3.937, 18.885], [9.518, 9.115, 22.897], [0.053, 7.174, 18.946], [3.832, 5.277, 19.332], [0.201, 4.543, 16.41], [8.66, 2.13, 18.906], [7.984, 8.093, 23.668], [8.271, 6.218, 21.131], [9.134, 5.145, 22.656], [5.651, 1.992, 21.668], [2.433, 2.083, 15.166], [2.674, 2.152, 22.02], [4.854, 5.432, 21.247], [4.877, 1.061, 17.028], [2.29, 5.058, 22.499], [2.939, 0.034, 23.261], [8.443, 9.049, 21.187], [6.346, 3.914, 21.514], [5.004, 3.052, 12.221], [3.26, 9.316, 20.972], [2.213, 3.983, 19.62], [10.217, 6.805, 23.141], [4.133, 8.972, 22.731], [6.959, 3.492, 13.23], [6.539, 10.47, 16.677], [4.591, 3.692, 23.576], [5.452, 0.053, 23.222], [7.979, 3.332, 22.56], [2.802, 0.871, 19.569], [10.492, 9.536, 17.299], [8.952, 5.789, 19.298], [8.321, 10.155, 15.658], [9.345, 1.837, 22.438], [5.088, 3.523, 19.603], [0.166, 0.387, 23.049], [2.491, 6.724, 20.067], [4.345, 1.8, 18.738], [6.788, 0.152, 21.596], [10.194, 0.424, 15.733], [7.288, 5.602, 17.892], [2.837, 7.385, 22.957], [1.647, 0.256, 21.528], [5.446, 0.261, 19.598], [1.254, 6.862, 21.75], [5.759, 8.806, 21.328], [4.719, 0.37, 12.43], [0.01, 5.225, 21.06], [0.796, 8.831, 21.864], [1.815, 0.309, 15.986], [1.786, 7.261, 18.507], [8.108, 3.614, 11.696], [0.453, 2.292, 15.043], [2.564, 2.303, 17.4], [9.785, 6.23, 11.924], [5.575, 5.054, 13.595], [8.591, 8.537, 14.015], [6.529, 7.219, 18.063], [8.181, 0.147, 18.335], [10.092, 3.911, 14.88], [4.802, 4.65, 17.54], [2.681, 8.828, 18.262], [4.485, 6.574, 15.442], [3.214, 4.428, 12.73], [3.706, 5.294, 16.281], [6.416, 4.087, 18.274], [6.886, 1.516, 13.509], [8.048, 7.683, 18.825], [2.231, 8.983, 12.816], [0.748, 9.828, 12.488]]}, "structure_after_r2SCAN": {"cell_angstrom": [10.5, 10.5, 29.0], "elements": "O O O Si O O Si Si O O O O O O Si O O Si Si O O O Si O O Si Si Si Si O O O Si Si O O O O O O O O O Si O Si O O O O O O Si Si Si O Si O Si O Si O O Si O Si Si O O O O O O O Hf Hf O O O Hf O O O Hf O Hf Hf O O O O Hf O Hf O O Hf O Hf O Hf O O Hf O Hf O O O O O O Hf O O O O Hf Hf Hf O O O O O Hf O Hf O O O Hf Hf Hf O O Hf O Hf O O O O O Al O O O O O Eu Al O Al O O O Eu Al Al O O O Al", "tags": "01010100010011000111100111110000001010000111001100110011100000001111001121211112211112222111111121111222212212222111221122211112121121122122112111111111111111111111", "positions_angstrom": [[1.491, 1.993, 8.954], [2.916, 1.969, 13.116], [9.067, 2.102, 5.448], [5.985, 0.11, 13.232], [9.126, 8.83, 7.606], [4.315, 7.222, 12.898], [10.117, 4.784, 8.33], [3.852, 3.66, 6.617], [1.049, 8.034, 7.672], [5.38, 8.572, 10.147], [8.272, 7.332, 5.605], [5.706, 0.946, 8.175], [7.412, 2.33, 9.614], [0.216, 10.144, 9.145], [5.2, 6.271, 7.232], [8.322, 10.027, 5.41], [3.523, 3.583, 8.177], [0.581, 1.028, 9.929], [5.356, 6.588, 14.07], [0.537, 4.61, 13.488], [7.758, 7.65, 10.833], [2.605, 4.09, 5.705], [10.39, 8.672, 8.608], [1.226, 0.552, 11.316], [1.878, 6.466, 12.556], [8.718, 3.074, 10.302], [6.779, 8.943, 10.812], [0.325, 6.165, 13.122], [1.323, 4.971, 6.079], [8.034, 4.657, 5.802], [4.728, 7.453, 6.226], [4.507, 6.543, 8.679], [7.152, 0.854, 8.926], [3.943, 8.838, 6.522], [3.031, 7.767, 10.586], [4.949, 4.838, 6.527], [9.611, 4.408, 9.821], [9.481, 3.463, 7.626], [6.614, 1.457, 5.729], [8.233, 0.871, 7.707], [0.058, 4.29, 5.34], [7.391, 10.152, 9.945], [6.74, 7.326, 14.371], [4.085, 7.964, 9.363], [1.112, 4.947, 7.707], [1.286, 8.006, 6.06], [9.76, 1.848, 10.376], [2.508, 3.974, 10.644], [4.82, 10.1, 6.095], [6.773, 6.34, 7.493], [2.946, 3.936, 15.014], [10.199, 7.538, 9.717], [9.26, 3.594, 6.008], [5.319, 1.043, 6.585], [2.794, 2.89, 9.481], [5.59, 10.087, 14.701], [4.033, 1.709, 11.87], [9.29, 6.03, 7.69], [9.034, 8.709, 5.981], [0.013, 8.662, 5.332], [8.076, 6.075, 6.609], [2.578, 8.879, 5.671], [1.52, 6.485, 5.582], [8.101, 0.973, 6.084], [6.792, 2.328, 17.435], [2.904, 7.738, 12.222], [9.362, 7.533, 11.063], [9.808, 8.825, 11.928], [3.565, 8.89, 8.101], [4.25, 2.17, 6.189], [3.669, 1.733, 10.297], [6.836, 9.433, 12.402], [6.556, 5.292, 22.597], [-0.044, 1.854, 20.589], [3.844, 5.529, 22.696], [4.212, 8.846, 19.012], [10.269, 7.139, 14.261], [4.796, 6.884, 18.686], [8.332, 3.628, 14.499], [3.96, 1.626, 22.736], [7.868, 0.178, 22.738], [10.257, 10.303, 13.829], [7.209, 3.899, 19.499], [9.079, 9.039, 18.663], [5.632, 8.801, 17.288], [6.625, 7.22, 21.91], [1.062, 3.485, 21.127], [4.922, 7.242, 23.129], [10.142, 3.409, 22.716], [10.17, 1.619, 17.526], [2.339, 5.802, 17.314], [0.672, 3.484, 17.527], [0.171, 10.02, 19.45], [1.305, -0.023, 17.802], [7.865, 1.319, 20.417], [9.474, 3.815, 18.564], [9.218, 9.0, 22.532], [-0.23, 7.062, 18.666], [3.55, 5.169, 19.021], [-0.065, 4.688, 16.26], [8.38, 2.015, 18.622], [7.684, 7.978, 23.303], [7.971, 6.102, 20.765], [8.834, 5.029, 22.29], [5.351, 1.876, 21.303], [2.487, 1.933, 15.113], [2.374, 2.036, 21.654], [4.554, 5.316, 20.882], [4.472, 1.151, 16.575], [1.99, 4.942, 22.133], [2.639, -0.082, 22.896], [8.143, 8.933, 20.821], [6.046, 3.798, 21.148], [4.977, 3.004, 12.177], [2.994, 9.234, 20.614], [1.884, 3.907, 19.276], [9.917, 6.689, 22.776], [3.833, 8.856, 22.366], [6.888, 3.439, 13.148], [6.264, 10.564, 16.514], [4.291, 3.576, 23.211], [5.152, -0.063, 22.856], [7.679, 3.216, 22.195], [2.448, 0.793, 19.272], [10.162, 9.463, 16.982], [8.624, 5.67, 18.906], [8.077, 10.353, 15.507], [9.045, 1.721, 22.073], [4.786, 3.392, 19.333], [-0.134, 0.272, 22.683], [2.218, 6.613, 19.747], [3.968, 1.759, 18.392], [6.488, 0.036, 21.23], [9.97, 0.554, 15.539], [6.966, 5.443, 17.523], [2.537, 7.27, 22.592], [1.347, 0.14, 21.163], [5.103, 0.181, 19.12], [0.954, 6.747, 21.384], [5.458, 8.69, 20.963], [4.729, 0.295, 12.222], [-0.294, 5.101, 20.72], [0.496, 8.716, 21.499], [1.579, 0.233, 15.814], [1.495, 7.126, 18.188], [8.078, 3.634, 11.673], [0.479, 2.389, 15.076], [2.311, 2.29, 17.2], [9.721, 6.232, 11.918], [5.563, 5.048, 13.546], [8.549, 8.53, 13.991], [6.206, 7.104, 17.558], [7.878, 0.031, 18.137], [10.022, 3.918, 14.728], [4.502, 4.419, 17.28], [2.393, 8.694, 17.974], [4.471, 6.507, 15.452], [3.157, 4.416, 12.659], [3.502, 5.214, 16.061], [6.124, 3.924, 17.94], [6.829, 1.466, 13.383], [7.761, 7.535, 18.346], [2.183, 9.01, 12.818], [0.709, 9.85, 12.423]]}, "run_times": ["melt and quench of 2 cells with the learned potential PET-MAD, 64 runs (164 atoms): 3,118 to 6,490 s each on 4 vCPUs (AMD EPYC).", "r²SCAN relaxation in VASP, 128 runs (164 atoms): 824 to 10,440 s each on 16 vCPUs (AMD EPYC, Intel Xeon).", "HSE06 single point in VASP, 4 runs (164 atoms): 1,146 to 2,116 s each on 16 vCPUs (AMD EPYC)."]}